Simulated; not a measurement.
{"formula": "C11H16N4O5", "space_group": "P2_1", "property": "relaxed structure and formation energy", "method": {"name": "r²SCAN+rVV10", "program": "dft", "known_error": "On molecular and organic crystals with hydrogen in our tests, none with a Hubbard U, it put 14 formation energies 0.1 eV per atom below their measured enthalpies, and made volumes 5% too small, on average. Its competing phases and elements may have used any of our builds. Put on one zero, their energies agreed within 0.13 meV per atom in nine of ten, but about one magnetic run in fifty ended in another state."}, "notes": ["The hull is built from a list of measured and predicted phases of these elements, in the same method. Most of those were relaxed by a learned potential and then loosely by DFT, which in a few left the potential's cell as it was.", "The formation energy leaves out zero-point energy, which matters with so much hydrogen, and in our tests those of compounds rich in N–H bonds lay 0.06 to 0.19 eV per atom below their measured enthalpies.", "The cohesive energy is relative to free atoms, and not to free molecules.", "An organic compound can lie far above the hull and still keep, since its bonds change only over high barriers.", "The groups are judged by their atoms' distances, and leave out bonds to metals.", "A label such as C1 counts that element's sites, in the structure's order.", "The formation energy is relative to graphite, H₂ molecules, O₂ molecules and N₂ molecules.", "Our list of phases has no other structure of this formula, so none was compared.", "In a crystal of molecules, the gap in r²SCAN+rVV10 was typically 35 to 45% narrower than by G₀W₀ in our tests."], "values": {"formation_energy_eV_per_atom": -0.414, "energy_above_hull_meV_per_atom": 143, "cohesive_energy_eV_per_atom": 4.74, "band_gap_eV": 4.29, "gap_is_direct": false, "least_direct_gap_eV": 4.46, "density_g_per_cm3": 1.5, "volume_Å3_per_atom": 8.73, "magnetic_order": "none", "covalent_groups_of_non_metals_per_formula_unit": {"C11H16N4O5": 1}, "dimensions_of_bonding": 0, "is_polar": true, "nearest_neighbours_Å": {"H–N": 1.02, "H–O": 1.02, "C–H": 1.08, "C–O": 1.23, "C–N": 1.33, "C–C": 1.37}, "neighbours": {"C1, C3 and C6": "2 H at 1.09 to 1.10 Å (106 to 108° apart) and 2 C at 1.48 to 1.54 Å (C–C–C 111 to 113°)", "C2": "1 H at 1.08 Å and 2 N at 1.33 and 1.35 Å (N–C–N 111°)", "C4": "2 C at 1.37 and 1.48 Å and 1 N at 1.38 Å", "C5 and C11": "2 O at 1.23 to 1.31 Å (123 to 126° apart) and 1 C at 1.50 to 1.55 Å", "C7 and C8": "1 H at 1.09 Å, 1 N at 1.45 to 1.47 Å and 2 C at 1.52 to 1.55 Å", "C9": "1 H at 1.08 Å, 1 N at 1.37 Å and 1 C at 1.37 Å (N–C–C 106°)", "C10": "1 O at 1.23 Å, 1 N at 1.34 Å (O–C–N 124°) and 1 C at 1.52 Å", "H1": "1 N at 1.02 Å, facing 1 O at 2.04 Å (N–H···O 160°)", "H2, H3, H4, H5, H6, H7, H8, H13, H14 and H16": "1 C at 1.08 to 1.10 Å", "H9 and H11": "1 N at 1.03 Å, facing 1 O at 1.79 to 1.82 Å (N–H···O 149 to 166°)", "H10": "1 O at 1.02 Å, facing 1 O at 1.52 Å (O–H···O 170°)", "H12": "1 N at 1.06 Å, facing 1 N at 1.77 Å (N–H···N 161°)", "H15": "1 N at 1.04 Å, facing 1 O at 1.69 Å (N–H···O 167°)", "O1": "1 H at 1.02 Å and 1 C at 1.31 Å", "O2, O3, O4 and O5": "1 C at 1.23 to 1.26 Å", "N1": "2 C at 1.33 and 1.38 Å (106° apart)", "N2 and N3": "1 H at 1.02 to 1.03 Å and 2 C at 1.34 to 1.45 Å (C–N–C 108 to 120°)", "N4": "3 H (1 at 1.03, 1 at 1.04 and 1 at 1.06 Å) and 1 C at 1.47 Å"}, "lowest_mixture_of_other_formulas": [{"formula": "NH4CH2O2N", "space_group": "Ibam", "share_of_atoms": 0.306, "formation_energy_eV_per_atom": -0.731, "structure_is_from": "the Materials Project"}, {"formula": "C", "share_of_atoms": 0.264}, {"formula": "(NH4)2CO3·H2O", "space_group": "Pnma", "share_of_atoms": 0.236, "formation_energy_eV_per_atom": -0.855, "structure_is_from": "OQMD"}, {"formula": "NH3·H2O", "space_group": "Pbca", "share_of_atoms": 0.194, "formation_energy_eV_per_atom": -0.675}], "energy_above_that_mixture_meV_per_atom": 143}, "structure": {"cell": {"a": 4.863, "b": 15.245, "c": 8.584, "beta": 98.9}, "sites": [["C", "2a", -0.0019, 0, 0.3223], ["C", "2a", 0.0583, 0.7009, 0.4251], ["C", "2a", 0.0694, 0.5545, 0.8269], ["C", "2a", 0.1736, 0.3003, 0.4712], ["C", "2a", 0.2299, 0.0374, 0.4391], ["C", "2a", 0.2493, 0.361, 0.3493], ["C", "2a", 0.2693, 0.3131, 0.1936], ["C", "2a", 0.3005, 0.5127, 0.9433], ["C", "2a", 0.3195, 0.2815, 0.6171], ["C", "2a", 0.3906, 0.3763, 0.0853], ["C", "2a", 0.4144, 0.5759, 0.0791], ["H", "2a", 0.0063, 0.4285, 0.0273], ["H", "2a", 0.0601, 0.9331, 0.2952], ["H", "2a", 0.0627, 0.2911, 0.1394], ["H", "2a", 0.1148, 0.064, 0.116], ["H", "2a", 0.0985, 0.4141, 0.3241], ["H", "2a", 0.1369, 0.6196, 0.7955], ["H", "2a", 0.1852, 0.4928, 0.6196], ["H", "2a", 0.2124, 0.6529, 0.4049], ["H", "2a", 0.2393, 0.1871, 0.7857], ["H", "2a", 0.3945, 0.0342, 0.6576], ["H", "2a", 0.3685, 0.19, 0.292], ["H", "2a", 0.3529, 0.7509, 0.7072], ["H", "2a", 0.4514, 0.3905, 0.3923], ["H", "2a", 0.4755, 0.4975, 0.8817], ["H", "2a", 0.4763, 0.203, 0.121], ["H", "2a", 0.5145, 0.3059, 0.6787], ["O", "2a", 0.2313, 0.0082, 0.583], ["O", "2a", 0.357, 0.8783, 0.919], ["O", "2a", 0.3643, 0.5585, 0.2143], ["O", "2a", 0.4058, 0.0882, 0.4037], ["O", "2a", 0.4449, 0.1404, 0.9566], ["N", "2a", 0.0629, 0.7493, 0.5539], ["N", "2a", 0.1684, 0.2192, 0.6814], ["N", "2a", 0.2055, 0.4314, 0.0046], ["N", "2a", 0.4522, 0.2359, 0.2246]], "relaxed_in": "r²SCAN+rVV10", "before_relaxation": {"source": "a measured one from the Crystallography Open Database", "space_group": "P2_1", "cell": {"a": 4.932, "b": 15.472, "c": 8.625, "beta": 99.1}, "sites": [["C", "2a", 0.0022, 0, 0.3125], ["C", "2a", 0.056, 0.7024, 0.4238], ["C", "2a", 0.0717, 0.5544, 0.8338], ["C", "2a", 0.173, 0.2998, 0.4718], ["C", "2a", 0.2317, 0.0364, 0.4302], ["C", "2a", 0.246, 0.3603, 0.3494], ["C", "2a", 0.2697, 0.3147, 0.194], ["C", "2a", 0.3027, 0.5144, 0.9492], ["C", "2a", 0.3172, 0.2805, 0.616], ["C", "2a", 0.3903, 0.3782, 0.0887], ["C", "2a", 0.4154, 0.578, 0.0827], ["H", "2a", 0.0333, 0.4228, 0.0031], ["H", "2a", 0.0555, 0.9416, 0.2814], ["H", "2a", 0.0836, 0.2959, 0.1417], ["H", "2a", 0.0924, 0.061, 0.1144], ["H", "2a", 0.1041, 0.4059, 0.3295], ["H", "2a", 0.1282, 0.6126, 0.8038], ["H", "2a", 0.1628, 0.4937, 0.6363], ["H", "2a", 0.1923, 0.6615, 0.4076], ["H", "2a", 0.2097, 0.1965, 0.7745], ["H", "2a", 0.3584, 0.0324, 0.6339], ["H", "2a", 0.3781, 0.1996, 0.2847], ["H", "2a", 0.3798, 0.7554, 0.7251], ["H", "2a", 0.4232, 0.3886, 0.3898], ["H", "2a", 0.456, 0.4999, 0.8905], ["H", "2a", 0.4725, 0.2131, 0.1312], ["H", "2a", 0.4883, 0.3045, 0.6623], ["O", "2a", 0.2342, 0.0073, 0.5722], ["O", "2a", 0.3617, 0.8782, 0.9192], ["O", "2a", 0.374, 0.5612, 0.218], ["O", "2a", 0.3998, 0.0877, 0.3958], ["O", "2a", 0.4527, 0.142, 0.9575], ["N", "2a", 0.0635, 0.7498, 0.5542], ["N", "2a", 0.167, 0.2198, 0.6808], ["N", "2a", 0.2101, 0.4342, 0.0138], ["N", "2a", 0.4528, 0.2383, 0.2241]]}}, "measured": ["Measured at 193 K: a = 4.932 Å, b = 15.472 Å, c = 8.625 Å and β = 99.10° (Journal of the American Chemical Society, 2005; COD 4100248). The relaxed volume is 3.2% smaller. In the measured cell, the relaxed fractional coordinates put every atom but H within 0.10 Å of its measured place, and every H within 0.29 Å. A measured place of H is often rough, above all where it was found with X-rays, which hardly see H and put it too near the atom that it is bonded to."], "notes_on_the_results": {"notes": ["DFT reaches this structure both by itself and after a learned potential has taken the relaxation's first steps. No distortion of lower symmetry was looked for, except any that an order of spins or orbitals brings, so the crystal may be unstable against one.", "The strongest bonds, judged by their lengths, form separate C₁₁H₁₆O₅N₄ groups, and the shortest contact between those is H–O at 1.52 Å. Between atoms other than H it is O–O at 2.53 Å.", "No moments survive from a start with parallel spins.", "The band gap is indirect, from the zone-boundary point k = (0.5, 0, −0.5) to the zone-boundary point k = (0, 0, 0.5). The least direct gap lies at the zone-boundary point k = (0.5, 0, −0.5). Here k is in the reciprocal axes of the conventional cell."]}, "run_times": {"relaxation_and_ground_state": ["The learned potential PET-MAD, first guess at the structure, which DFT may not use (72 atoms): 56 s on 4 vCPUs (AMD EPYC).", "r²SCAN+rVV10 single point, 2 runs (72 atoms, 16 k-points, spin-polarised): 17 to 29 s each on 16 vCPUs.", "r²SCAN+rVV10 relaxation, 4 runs (72 atoms): from 22 s (12 k-points, 6 steps) to 43 s (16 k-points, 14 steps) on 16 vCPUs (AMD EPYC), summing to 2.0 min.", "r²SCAN+rVV10 single point with band energies, 2 runs (72 atoms, 16 k-points): 20 s (bands at 35 k-points) and 34 s (bands at 49 k-points) on 16 vCPUs (AMD EPYC).", "Together these used 62 vCPU-minutes."]}}